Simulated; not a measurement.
{"formula": "Cs4I3Br", "space_group": "Cmmm", "property": "relaxed structure and formation energy", "method": {"name": "r²SCAN+rVV10", "program": "our DFT code"}, "notes": ["A learned potential took the relaxation's first steps, and DFT finished it. No distortion of lower symmetry was looked for, except any that an order of spins or orbitals brings, so the crystal may be unstable against one.", "The values with spin–orbit coupling rest on a further run, with no atom moved. All the others leave it out. In our tests on six compounds, our DFT code and VASP differed by 0.01 eV per atom on average in the coupling's effect on the formation energy.", "The hull is built from a list of measured and predicted phases of these elements, in the same method. Most of those were relaxed by a learned potential and then loosely by DFT, which in a few left the potential's cell as it was.", "A label such as Cs1 counts that element's sites, in the structure's order.", "The formation energy is relative to bcc Cs, solid I₂ and solid Br₂.", "The gap of a halide in r²SCAN+rVV10 is typically 25 to 35% too narrow, by our tests.", "With spin–orbit coupling a gap in r²SCAN+rVV10 is usually too narrow, so it needn't be nearer the real one than the gap without."], "structure": {"cell": {"a": 10.701, "b": 15.131, "c": 5.349}, "sites": [["Cs", "4g", 0.2382, 0, 0], ["Cs", "4j", 0, 0.2437, 0.5], ["I", "2c", 0.5, 0, 0.5], ["I", "4e", 0.25, 0.25, 0], ["Br", "2d", 0, 0, 0.5]], "relaxed_in": "r²SCAN+rVV10", "before_relaxation": {"source": "a calculated one from the Alexandria database", "space_group": "Cmmm", "cell": {"a": 11.003, "b": 15.459, "c": 5.43}, "sites": [["Cs", "4g", 0.2379, 0, 0], ["Cs", "4j", 0, 0.2437, 0.5], ["I", "2c", 0.5, 0, 0.5], ["I", "4e", 0.25, 0.25, 0], ["Br", "2d", 0, 0, 0.5]]}}, "values": {"formation_energy_eV_per_atom": -1.819, "energy_above_hull_meV_per_atom": 47, "cohesive_energy_eV_per_atom": 2.94, "band_gap_eV": 4.41, "gap_is_direct": true, "least_direct_gap_eV": 4.41, "density_g_per_cm3": 3.81, "volume_Å3_per_atom": 54.12, "magnetic_order": "none", "formation_energy_with_spin_orbit_eV_per_atom": -1.809, "band_gap_with_spin_orbit_eV": 4.13, "least_direct_gap_with_spin_orbit_eV": 4.13, "dimensions_of_bonding": 3, "is_polar": false, "nearest_neighbours_Å": {"Cs–Br": 3.69, "Cs–I": 3.78}, "neighbours": {"Cs1": "2 Br at 3.69 Å and 4 I (2 at 3.78 and 2 at 3.87 Å) [CsBr₂I₄ octahedron]", "Cs2": "1 Br at 3.69 Å and 5 I (4 at 3.78 and 1 at 3.88 Å) [CsBrI₅ octahedron]", "I1": "6 Cs (4 at 3.87 and 2 at 3.88 Å)", "I2": "6 Cs at 3.78 Å", "Br": "6 Cs at 3.69 Å"}, "lowest_mixture_of_other_formulas": [{"formula": "CsI", "space_group": "Pm-3m", "share_of_atoms": 0.75, "formation_energy_eV_per_atom": -1.802, "structure_is_from": "the Materials Project"}, {"formula": "CsBr", "space_group": "Pm-3m", "share_of_atoms": 0.25, "formation_energy_eV_per_atom": -2.06, "structure_is_from": "the Materials Project"}], "energy_above_that_mixture_meV_per_atom": 47}, "notes_on_the_results": {"notes": ["Another structure of this formula, one from Alexandria in space group P2/c, is level with the crystal, and has nearly the same volume.", "No moments survive from a start with parallel spins.", "The band gap is direct, at Γ."], "on_the_method": {"known_error": "On compounds with a large volume per atom in our tests, it missed measured formation enthalpies by 0.06 eV per atom and volumes by 1.7% on average. Its competing phases and elements may have used any of our builds. Put on one zero, their energies agreed within 0.13 meV per atom in nine of ten, but about one magnetic run in fifty ended in another state."}}, "run_times": {"relaxation_and_ground_state": ["The learned potential PET-MAD, first guess at the structure, which DFT may not use (8 atoms): 11 s on 4 vCPUs (AMD EPYC).", "Our DFT code, r²SCAN+rVV10 single point, 2 runs (8 atoms): 4 s (16 k-points) and 8 s (24 k-points, spin-polarised) on 4 vCPUs (AMD EPYC).", "Our DFT code, r²SCAN+rVV10 relaxation (8 atoms, 24 k-points, 5 steps): 10 s on 4 vCPUs (AMD EPYC).", "Our DFT code, r²SCAN+rVV10 relaxation (8 atoms, 96 k-points, 2 steps): 5 s on 16 vCPUs (AMD EPYC).", "Our DFT code, r²SCAN+rVV10 single point with band energies (8 atoms, 24 k-points, bands at 48 k-points): 5 s on 16 vCPUs (AMD EPYC).", "Our DFT code, r²SCAN+rVV10 single point with band energies (8 atoms, 24 k-points, bands at 4 k-points): 6 s on 4 vCPUs (AMD EPYC).", "Our DFT code, r²SCAN+rVV10+SOC single point with band energies, 2 runs (8 atoms, 16 k-points): 10 s (bands at 9 k-points) and 15 s (with a search for the band edges over many further k-points) on 16 vCPUs (Intel Xeon).", "Together these used 12 vCPU-minutes."]}}